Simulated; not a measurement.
{"formula": "AgBi(SeO4)2", "space_group": "I-4", "property": "dielectric response", "method": {"name": "r²SCAN perturbation theory, at 0 K", "program": "dft", "known_error": "In our tests of r²SCAN on salts of Pb or Bi, without spin–orbit coupling, the static permittivity was typically 17% from the measured one and up to 68% (12 crystals), and no electronic permittivity under 10 was compared with a measurement."}, "notes": ["The indices and the reflectance, at normal incidence, hold well below the gap and above the vibrations, and the polarisability is by Clausius and Mossotti's relation. A single permittivity is a mean over directions, and the single index and the reflectance follow from the mean electronic permittivity. The principal indices are listed lowest first, and the birefringence is their spread.", "Tensors have x along a and y in the plane of a and b, and a Born tensor is that of the atom at its site's listed position, with a row for each direction of the field. An element's sites are numbered in the structure's order.", "The listed frequencies are harmonic, at Γ and transverse, with each degenerate set given once. Stability away from Γ wasn't calculated.", "The static permittivity is for a cell that keeps its shape, so it leaves out any part from a piezoelectric strain.", "The remaining notes are on the crystal's structure and ground state.", "r²SCAN puts Cu's and Ag's filled d levels too high, so such a compound's gap is typically 0.8 to 1.5 eV too narrow, and can close.", "With spin–orbit coupling a gap in r²SCAN is usually too narrow, so it needn't be nearer the real one than the gap without."], "caution": "Some of these results are doubtful; see the notes after them.", "structure": {"cell": {"a": 5.12, "c": 11.748}, "sites": [["Ag", "2a", 0, 0, 0], ["Bi", "2c", 0, 0.5, 0.25], ["Se", "2b", 0, 0, 0.5], ["Se", "2d", 0, 0.5, 0.75], ["O", "8g", 0.1276, 0.2372, 0.4216], ["O", "8g", 0.1349, 0.7391, 0.8247]], "relaxed_in": "r²SCAN", "starting_structure": "a calculated one, made by putting other elements into a structure from the Materials Project or the Crystallography Open Database and relaxing it with the learned potential PET-OMat"}, "values": {"static_permittivity": 30.3, "electronic_permittivity": 4.6, "ionic_permittivity": 25.7, "refractive_index": 2.15, "principal_refractive_indices": [2.121, 2.157, 2.157], "birefringence": 0.036, "reflectance_below_the_gap": 0.133, "electronic_polarisability_Å3_per_formula_unit": 20.1, "static_permittivity_tensor": [[28.0, 0, 0], [0, 28.0, 0], [0, 0, 35.1]], "electronic_permittivity_tensor": [[4.65, 0, 0], [0, 4.65, 0], [0, 0, 4.5]], "born_charges_e": [{"site": "Ag", "mean": 1.42, "tensor": [[1.47, 0, 0], [0, 1.47, 0], [0, 0, 1.3]]}, {"site": "Bi", "mean": 5.48, "tensor": [[5.54, 0.09, 0], [-0.09, 5.54, 0], [0, 0, 5.34]]}, {"site": "Se1", "mean": 4.16, "tensor": [[3.95, -0.64, 0], [0.64, 3.95, 0], [0, 0, 4.57]]}, {"site": "Se2", "mean": 4.08, "tensor": [[4.73, 0.35, 0], [-0.35, 4.73, 0], [0, 0, 2.8]]}, {"site": "O1", "mean": -1.91, "tensor": [[-1.28, -0.17, 0.13], [-0.47, -2.14, 1.03], [0.38, 1.14, -2.31]]}, {"site": "O2", "mean": -1.87, "tensor": [[-2.19, -1.19, -0.2], [-0.99, -2.24, -0.21], [-0.18, -0.19, -1.19]]}], "infrared_active_frequencies_cm-1": [62, 70, 98, 100, 152, 153, 169, 233, 311, 358, 381, 414, 414, 436, 767, 772, 796, 797], "permittivity_that_each_adds": [8.51, 4.97, 8.35, 0.88, 0.07, 0.01, 0.66, 0.16, 0.28, 0.02, 0.68, 0.0, 0.04, 0.09, 0.29, 0.35, 0.35, 0.02], "other_optical_frequencies_cm-1": [194, 233, 337, 395, 796, 804], "highest_polar_longitudinal_frequency_cm-1": 880}, "ground_state": {"method": "r²SCAN", "program": "dft", "energy_above_hull_meV_per_atom": 0, "magnetic_order": "none"}, "notes_on_the_results": {"notes": ["Of the 25.7 that the ions add to the mean permittivity, 8.51 comes from the vibration at 62 cm⁻¹ (kinetic energy 63% Bi, 19% Se and 16% O), 8.35 from that at 98 cm⁻¹ (39% O, 32% Ag, 17% Se and 12% Bi) and 4.97 from that at 70 cm⁻¹ (51% Bi and 41% Ag). The polar vibrations' mean frequency, weighted by what each adds and taken over inverse squares, is 78 cm⁻¹.", "The lowest optical vibration's kinetic energy is 63% Bi, 19% Se and 16% O, and the highest one's 100% O.", "The stiffness against its softest strain is too small, or too uncertain, to tell whether the structure is mechanically stable."]}, "run_times": {"this_property": ["r²SCAN DFPT Γ-point phonons, permittivity and Born charges with their ground state (12 atoms, 128 k-points, further k-points of its own for the field's response): 29 s on 16 vCPUs (AMD EPYC)."]}}